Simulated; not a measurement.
{"formula": "Ca2IrN2", "space_group": "I4/mmm", "property": "a calculation that gave no result", "of": {"calculation": "magnetocrystalline anisotropy", "settings": {"functional": "r2SCAN", "self-consistent": false}}, "method": {"name": "magnetocrystalline anisotropy, for the crystal as relaxed in r²SCAN", "program": "dft"}, "caution": "The crystal's structure or ground state is in some doubt; see the notes after the results.", "structure": {"cell": {"a": 3.639, "c": 12.132}, "sites": [["Ca", "4e", 0, 0, 0.3521], ["Ir", "2a", 0, 0, 0], ["N", "4e", 0, 0, 0.1524]], "relaxed_in": "r²SCAN", "starting_structure": "a calculated one, made by putting other elements into a structure from the Materials Project or the Crystallography Open Database and relaxing it with the learned potential PET-OMat"}, "ground_state": {"method": "r²SCAN", "program": "dft", "energy_above_hull_meV_per_atom": 2, "magnetic_order": "antiferromagnetic"}, "notes_on_the_results": {"notes": ["The anisotropy is not settled, since the spins' response to spin–orbit coupling could not be solved.", "The remaining notes are on the crystal's structure and ground state.", "DFT often gives a metal weak moments that the real one lacks, so this one's may not be real."]}, "run_times": {"this_calculation": ["r²SCAN single point with force-theorem magnetic anisotropy, stopped by an error (10 atoms, 294 k-points, spin-polarised): 25 s on 16 vCPUs (AMD EPYC)."]}}